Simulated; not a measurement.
{"conductor": "W (bcc)", "boundary": "Σ43 (335)[1-10] symmetric tilt boundary", "disorientation_deg": 60.8, "series": ["The resistance of grain boundaries in W (bcc): symmetric tilt about [1-10]", "The resistance of the Σ43 (335)[1-10] symmetric tilt boundary in cubic conductors"], "method": "Landauer transmission at zero bias between two semi-infinite perfect crystals, from plane-wave PAW DFT in our DFT code, in r²SCAN, PBEsol, LAK (the meta-GGA of Lebeda, Aschebrock and Kümmel) and PBEsol+SOC (with spin–orbit coupling), all on one structure. The junction's potential comes from a slab of 227 atoms, with about 15 Å or more of each crystal, k-points that span 38 Å or more, a Gaussian smearing of 0.1 eV and no search for lower electronic states. Each crystal's potential comes from a bulk run of its own. The plane waves fade out smoothly around 330 eV in r²SCAN, 330 eV in PBEsol, 570 eV in LAK and 330 eV in PBEsol+SOC. The conductance per area, G, is averaged over the electrons' energies at 300 K, with the atoms at rest, and is summed over 346 inequivalent k-points in r²SCAN, which the program refined. With G₁ and G₂ the perfect crystals' ballistic conductances, the specific resistance is 1/G − (1/G₁ + 1/G₂)/2, a formula that takes the arriving electrons' directions to be randomised. 1 fΩ m² is 10⁻¹⁵ Ω m². In r²SCAN, PBEsol, LAK and PBEsol+SOC we left out the program's second self-consistent run, at 300 K and on refined k-points.", "structure_found_by": "The clean boundary is flat, ordered and at 0 K. 5,055 trials on interatomic potentials, ranked by the learned potential PET-MAD, proposed its forms. r²SCAN relaxed the best in a periodic bicrystal, whose boundaries are about 13 Å apart, and this is the lowest that ended soundly, or the simplest that ties with it. It was then set between two perfect crystals at r²SCAN's lattice, which were held at the offset of that bicrystal's grains, and r²SCAN relaxed the 25 Å between them again, in a slab with about 7 Å or more of each.", "tests": "On 15 ordered grain boundaries in 11 conductors, 25 Å of each crystal in the slab changed the resistance by at most 0.5%. Relaxing a region about 10 Å thicker around each of those boundaries changed its resistance by at most 2%. As a second code, SIESTA with TBtrans repeated 200 of our smaller ordered boundaries in PBEsol, on the same structures and by the same formula. Of those, 95 had a guest, and 183 were drawn at random. It gave no result on 2 more. Our DFT code's whole resistance differed from SIESTA's by a median 1.3%, and by at most 20%.", "lab_check": "This method missed its lab check. As a share of what measured polycrystals show for each boundary crossed, which is itself uncertain by up to twofold, the median resistance of clean coincidence boundaries was about 90% in Al, 20% in Cu and 20% in Ni. Against less certain measurements it was about 50% in Au and 80% in Mo. Aluminium's coherent twin resisted 9 times as much as in its one measurement, in each of two programs. Earlier studies by this method missed too, as real boundaries in bulk metals resisted more than the calculated ones.", "doubts": ["Some of these results are doubtful; see the notes after them."], "results": {"r²SCAN": {"specific_resistance_fOhm_m2": 1.09, "conductance_per_fOhm_m2": 0.4369, "perfect_crystal's_ballistic_conductance_per_fOhm_m2": 0.836, "percent_of_channels_reflected": 47.7, "program's_estimate_of_the_k_sum's_error_in_the_conductance_percent": 0.8}, "PBEsol": {"specific_resistance_fOhm_m2": 1.01, "conductance_per_fOhm_m2": 0.4762, "perfect_crystal's_ballistic_conductance_per_fOhm_m2": 0.92, "percent_of_channels_reflected": 48.2, "program's_estimate_of_the_k_sum's_error_in_the_conductance_percent": 0.8}, "LAK": {"specific_resistance_fOhm_m2": 1.3, "conductance_per_fOhm_m2": 0.3747, "perfect_crystal's_ballistic_conductance_per_fOhm_m2": 0.728, "percent_of_channels_reflected": 48.5, "program's_estimate_of_the_k_sum's_error_in_the_conductance_percent": 0.8}, "PBEsol+SOC": {"specific_resistance_fOhm_m2": 1.24, "conductance_per_fOhm_m2": 0.3977, "perfect_crystal's_ballistic_conductance_per_fOhm_m2": 0.785, "percent_of_channels_reflected": 49.3, "program's_estimate_of_the_k_sum's_error_in_the_conductance_percent": 0.8}}, "range_across_methods_as_percent_of_their_mean": 24.3, "resistivity_that_one_such_boundary_across_a_line_every_10_nm_would_add_uOhm_cm": {"r²SCAN": 10.9, "PBEsol": 10.1, "LAK": 13.0, "PBEsol+SOC": 12.4}, "copper_calculated_likewise": {"boundary": "Σ5 (210)[001] symmetric tilt boundary", "specific_resistance_fOhm_m2": {"r²SCAN": 0.142, "PBEsol": 0.14, "LAK": 0.146}, "this_boundary's_over_that": {"r²SCAN": 7.7, "PBEsol": 7.2, "LAK": 8.9}}, "the_boundary": {"about": "In r²SCAN, for the clean boundary in the periodic bicrystal. A bond joins atoms within 3.83 Å. An atom is disturbed if its neighbours lie, as a root mean square, over a tenth of the shortest bond from their places in either grain.", "lattice_constants_A": [3.169, 3.169, 3.169], "energy_J_m2": 2.137, "excess_volume_A3_per_A2": 0.19, "repeat's_area_A2": 65.9, "the_boundary's_plane_is": "no mirror or glide plane", "disturbed_atoms_per_nm2": 25.8, "net_bonds_missing_per_nm2": 7.6, "shortest_distances_A": {"bicrystal": {"W–W": 2.48}, "bulk": {"W–W": 2.74}}}, "its_electrons": {"method": "r²SCAN", "percent_reflected_at_0.15_eV_below_the_Fermi_level_at_it_and_0.15_eV_above": [46, 48, 52], "least_and_most_Bader_charge_e": {"between_the_crystals": {"W": [-0.23, 0.12]}, "in_the_lower_crystal": {"W": 0.01}}}, "structure": {"repeat_in_the_plane_A": [[4.4816, 0.0, 0.0], [2.2408, 14.694, 0.0]], "lower_crystal": {"fills_the_heights_below_A": 0.548, "vectors_A": [[-4.4816, 0.0, 0.0], [2.2408, -14.694, 0.0], [0.0, 2.7338, 0.2416]], "atoms_A": [["W", 3.361, 12.967, 6.468]]}, "atoms_between_A": [["W", 3.361, 6.129, 0.67], ["W", 3.361, 8.864, 0.905], ["W", 3.361, 11.607, 1.15], ["W", 3.361, 14.341, 1.396], ["W", 1.12, 2.373, 1.64], ["W", 1.12, 5.096, 1.878], ["W", 5.602, 7.826, 2.107], ["W", 5.602, 10.573, 2.341], ["W", 5.602, 13.32, 2.595], ["W", 3.361, 1.357, 2.849], ["W", 3.361, 4.073, 3.097], ["W", 3.361, 6.795, 3.319], ["W", 3.361, 9.538, 3.54], ["W", 3.361, 12.295, 3.791], ["W", 1.12, 0.343, 4.06], ["W", 1.12, 3.055, 4.323], ["W", 1.12, 5.766, 4.551], ["W", 5.602, 8.502, 4.748], ["W", 5.602, 11.267, 4.977], ["W", 5.602, 14.024, 5.259], ["W", 3.361, 2.044, 5.547], ["W", 3.361, 4.744, 5.784], ["W", 3.361, 7.466, 5.968], ["W", 3.361, 10.225, 6.158], ["W", 3.361, 13.008, 6.437], ["W", 1.12, 1.038, 6.758], ["W", 1.12, 3.727, 7.033], ["W", 1.12, 6.434, 7.208], ["W", 5.602, 9.181, 7.357], ["W", 5.602, 11.967, 7.588], ["W", 3.361, 0.043, 7.963], ["W", 3.361, 2.72, 8.275], ["W", 3.361, 5.42, 8.462], ["W", 3.361, 8.149, 8.578], ["W", 3.361, 10.912, 8.724], ["W", 3.361, 13.727, 9.115], ["W", 1.12, 1.708, 9.531], ["W", 1.12, 4.392, 9.741], ["W", 1.12, 7.119, 9.833], ["W", 5.602, 9.85, 9.921], ["W", 5.602, 12.626, 10.155], ["W", 3.361, 0.74, 10.773], ["W", 3.361, 3.43, 11.019], ["W", 3.361, 6.158, 11.09], ["W", 3.361, 8.888, 11.149], ["W", 3.361, 11.609, 11.219], ["W", 3.361, 14.313, 11.901], ["W", 1.12, 2.309, 12.428], ["W", 1.12, 5.021, 12.481], ["W", 5.602, 7.727, 12.498], ["W", 5.602, 10.392, 12.521], ["W", 5.602, 13.077, 12.642], ["W", 3.361, 11.314, 13.772], ["W", 3.361, 8.596, 13.826], ["W", 3.361, 5.888, 13.851], ["W", 3.361, 3.196, 13.888], ["W", 3.361, 0.554, 14.08], ["W", 5.602, 12.265, 14.974], ["W", 5.602, 9.555, 15.058], ["W", 1.12, 6.85, 15.124], ["W", 1.12, 4.137, 15.2], ["W", 1.12, 1.431, 15.356], ["W", 3.361, 13.454, 15.835], ["W", 3.361, 10.598, 16.277], ["W", 3.361, 7.85, 16.395], ["W", 3.361, 5.133, 16.498], ["W", 3.361, 2.436, 16.664], ["W", 5.602, 14.452, 16.977], ["W", 5.602, 11.65, 17.44], ["W", 5.602, 8.869, 17.628], ["W", 1.12, 6.134, 17.754], ["W", 1.12, 3.421, 17.905], ["W", 1.12, 0.743, 18.182], ["W", 3.361, 12.717, 18.53], ["W", 3.361, 9.916, 18.831], ["W", 3.361, 7.16, 19.005], ["W", 3.361, 4.44, 19.168], ["W", 3.361, 1.744, 19.399], ["W", 5.602, 13.732, 19.701], ["W", 5.602, 10.962, 20.014], ["W", 5.602, 8.191, 20.229], ["W", 1.12, 5.455, 20.412], ["W", 1.12, 2.75, 20.627], ["W", 1.12, 0.046, 20.9], ["W", 3.361, 11.999, 21.184], ["W", 3.361, 9.234, 21.44], ["W", 3.361, 6.486, 21.646], ["W", 3.361, 3.766, 21.862], ["W", 3.361, 1.055, 22.107], ["W", 5.602, 13.019, 22.375], ["W", 5.602, 10.268, 22.631], ["W", 5.602, 7.519, 22.863], ["W", 1.12, 4.789, 23.084], ["W", 1.12, 2.071, 23.326], ["W", 3.361, 14.041, 23.575], ["W", 3.361, 11.302, 23.83], ["W", 3.361, 8.553, 24.07], ["W", 3.361, 5.817, 24.301], ["W", 3.361, 3.091, 24.535], ["W", 3.361, 0.366, 24.776], ["W", 5.602, 12.329, 25.022], ["W", 5.602, 9.587, 25.271], ["W", 1.12, 6.85, 25.508]], "upper_crystal": {"fills_the_heights_above_A": 25.628, "vectors_A": [[4.4816, 0.0, 0.0], [-2.2408, 14.694, 0.0], [0.0, -2.7338, 0.2416]], "atoms_A": [["W", 3.361, 1.727, 19.467]]}}, "notes_on_the_results": {"doubts": ["In the transmission's longer slab r²SCAN leaves a force of 0.16 eV/Å on a relaxed atom."]}, "run_times": ["r²SCAN relaxation between two leads, in our DFT code (161 atoms): 26 s on one H100.", "r²SCAN transmission in our DFT code (227 atoms): 7,291 s on 32 vCPUs (Intel Xeon).", "PBEsol transmission in our DFT code (227 atoms): 7,453 s on 32 vCPUs (Intel Xeon).", "LAK transmission in our DFT code (227 atoms): 4,732 s on 32 vCPUs (AMD EPYC).", "PBEsol+SOC transmission in our DFT code (227 atoms): 2,418 s on one H100."]}